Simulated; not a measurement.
{"formula": "Y2Ni4PtGe3", "space_group": "P-4m2", "property": "electric field gradients and quadrupole couplings", "method": {"name": "r²SCAN", "program": "our DFT code", "known_error": "These runs use's own PAW data, which differ from the ground state's."}, "notes": ["The gradients are for atoms at rest. Vzz is the tensor's principal value of largest size. A coupling is the size of eQVzz/h, for the isotope's tabulated quadrupole moment Q (Stone, IAEA, INDC(NDS)-0833, 2021). A site's number counts its element's sites in the structure's order.", "Spin–orbit coupling is left out, which can move the gradients at and beside Pt. In our tests it moved some heavy elements' by next to nothing, and Bi's in Bi₂Se₃ by over half.", "We haven't compared a gradient at Pt with measurement, so the known error doesn't cover it."], "caution": "Some of these results are doubtful; see the notes after them.", "values": {"sites": {"Y": {"Vzz_1e21_V_per_m2": -1.37, "asymmetry": 0.85}, "Ni1": {"Vzz_1e21_V_per_m2": -0.24, "asymmetry": 0.0, "isotope": "61Ni", "quadrupole_coupling_size_MHz": 0.925, "highest_NQR_line_MHz": 0.462}, "Ni2": {"Vzz_1e21_V_per_m2": 0.2, "asymmetry": 0.0, "isotope": "61Ni", "quadrupole_coupling_size_MHz": 0.788, "highest_NQR_line_MHz": 0.394}, "Ni3": {"Vzz_1e21_V_per_m2": 1.46, "asymmetry": 0.58, "isotope": "61Ni", "quadrupole_coupling_size_MHz": 5.71, "highest_NQR_line_MHz": 3.01}, "Pt": {"Vzz_1e21_V_per_m2": -1.52, "asymmetry": 0.0, "Vzz_axis": "along c"}, "Ge1": {"Vzz_1e21_V_per_m2": -4.97, "asymmetry": 0.0, "isotope": "73Ge", "quadrupole_coupling_size_MHz": 23.6, "highest_NQR_line_MHz": 3.93}, "Ge2": {"Vzz_1e21_V_per_m2": -1.52, "asymmetry": 0.38, "isotope": "73Ge", "quadrupole_coupling_size_MHz": 7.2, "highest_NQR_line_MHz": 1.19}}}, "structure": {"cell": {"a": 4.002, "c": 9.948}, "sites": [["Y", "2g", 0, 0.5, 0.2506], ["Ni", "1a", 0, 0, 0], ["Ni", "1b", 0.5, 0.5, 0], ["Ni", "2g", 0, 0.5, 0.6436], ["Pt", "1c", 0.5, 0.5, 0.5], ["Ge", "1d", 0, 0, 0.5], ["Ge", "2g", 0, 0.5, 0.8742]], "relaxed_in": "r²SCAN", "starting_structure": "a calculated one from the Alexandria database"}, "ground_state": {"method": "r²SCAN", "program": "our DFT code", "energy_above_hull_meV_per_atom": 72, "magnetic_order": "none"}, "notes_on_the_results": {"notes": ["At Pt, a coarser mesh of k-points changes the gradient by 10%.", "By Löwdin's projections in our DFT code, Pt's d orbitals hold 9.03 electrons, and dxy + dx²−y² − (dxz + dyz)/2 − dz² is −0.05, with z along the axis of Vzz. These counts move charge from anions to cations, so they compare only between sites with like neighbours, and to about 0.03 electron. A positive imbalance makes Vzz more positive, but uneven p orbitals, which aren't counted, often outweigh it.", "The gradient at Pt is what is left of large parts that cancel.", "The gradient at Ni1, Ni2 and Ni3 is less sure than the known error says. In our repeats of gradients over 0.3 × 10²¹ V/m² that passed our other checks, our DFT code's and VASP's sizes differed by over a quarter at 17 of 48 sites of Ni, against 4% of the sites of most other elements.", "At Y, Ni1, Ni2, Ni3, Ge1 and Ge2, a coarser mesh of k-points may change the gradient by up to a quarter, or by 0.04 × 10²¹ V/m² where it is small.", "Where the asymmetry is near 1, Vzz's sign and axis say little."]}, "run_times": {"this_property": ["Our DFT code, r²SCAN single point with electric field gradients (10 atoms, 2,400 k-points): 2.1 min on 4 vCPUs (Intel Xeon).", "Our DFT code, r²SCAN single point with electric field gradients on a coarser k-mesh as a check (10 atoms, 1,152 k-points): 1.7 min on 4 vCPUs (Intel Xeon).", "Our DFT code, r²SCAN single point (10 atoms, 576 k-points): 43 s on 4 vCPUs (AMD EPYC).", "Together these used 18 vCPU-minutes."]}}